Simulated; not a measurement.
{"material": "Ni₂In with Cu on 3 of 16 Ni sites", "family": "alloyed compounds of solder joints and wire bonds", "design": {"compound": "Ni2In", "pad_additive": "Cu", "pad_percent": 20, "solder_additive": "none", "solder_percent": 20}, "formula": "Ni13Cu3In8", "started_from": "a measured structure of the plain compound (source paper unknown; Crystallography Open Database 7063465)", "space_group_of_that_start": "P6_3/mmc", "method": "r²SCAN, at 0 K, with the cell and atoms relaxed and without spin–orbit coupling", "check_against_measurements": {"summary": "For plain compounds the change of volume passed its check against diffraction, where differences between two missed by 1.6 percentage points (root mean square, 106 crystals), or 2.1 for those of Fe and Co (19). So did an additive's effect on it in alloys without Fe or Co, missing by 0.8 in 10 series. The heat was compared with calorimetry on 52 crystals, and on 11 additions, whose effects it missed by 3.7 kJ for each mole of atoms, against a bar of 2.5, and the energy above rivals is unchecked.", "properties": {"change of volume": {"bar": "missed, with an error in an additive's effect of 1.01 percentage points in alloys with Fe or Co, the only ones that missed, against a bar of 1 and 1.7 for predicting no change", "least_change_taken_as_resolved": "2.2 percentage points"}, "heat of reaction": {"bar": "missed, with an error in a change of 11 kJ for each mole of atoms, against a bar of 8 and 27 for predicting no change", "least_change_taken_as_resolved": "11.1 kJ/mol of atoms"}}}, "warnings": "The compound is in the lowest of the ordered structures that were tried, which isn't always the one that is known, and it may form only when hot or under pressure. Most measured compounds of Cu, Ni, Fe and Co give out more heat than is calculated, so a positive heat needn't mean that one doesn't form. The rivals are the elements and a list of binary compounds, calculated in the same way, with no solid solutions or ternary compounds. Phonons aren't tested.", "volume_change_on_forming_from_the_solid_elements_percent": -14.18, "heat_of_formation_kJ_per_mole_of_atoms": -6.22, "energy_above_its_rivals_kJ_per_mole_of_atoms": 8.09, "rivals_lowest_mixture_by_shares_of_the_atoms": {"Ni": 0.208, "Cu": 0.125, "NiIn": 0.667}, "largest_move_of_an_atom_on_relaxing_angstrom": 0.44, "largest_strain_of_the_cells_shape_percent": 15.8, "passes_the_test_of_stability": false, "test_of_stability": "On relaxing, no atom moves by over 0.6 Å and the cell's shape strains by at most 12%. The crystal also lies at most 5 kJ for each mole of atoms above its rivals, or, if the compound without additives already lies above its own rivals, at most 5 kJ more than that.", "volume_cubic_angstrom_per_atom": 13.632, "density_g_per_cm3": 9.503, "structure_before_relaxing": {"cell_angstrom": [[5.2058, -4.2567, 0.0], [5.2058, 4.2567, 0.0], [-5.2058, 0.0, 7.3729]], "symbols": ["Cu", "Ni", "Ni", "Ni", "In", "In", "Cu", "Ni", "Ni", "Ni", "In", "In", "Cu", "Ni", "Ni", "Ni", "In", "In", "Ni", "Ni", "Ni", "Ni", "In", "In"], "fractional_positions": [[0.5, 0.0, 0.0], [0.75, 0.25, 0.0], [0.79167, 0.29167, 0.33333], [0.70833, 0.70833, 0.16667], [0.04167, 0.54167, 0.33333], [0.45833, 0.45833, 0.16667], [0.0, 0.0, 0.5], [0.25, 0.25, 0.5], [0.29167, 0.29167, 0.83333], [0.20833, 0.70833, 0.66667], [0.54167, 0.54167, 0.83333], [0.95833, 0.45833, 0.66667], [0.0, 0.5, 0.0], [0.25, 0.75, 0.0], [0.29167, 0.79167, 0.33333], [0.20833, 0.20833, 0.16667], [0.54167, 0.04167, 0.33333], [0.95833, 0.95833, 0.16667], [0.5, 0.5, 0.5], [0.75, 0.75, 0.5], [0.79167, 0.79167, 0.83333], [0.70833, 0.20833, 0.66667], [0.04167, 0.04167, 0.83333], [0.45833, 0.95833, 0.66667]]}, "structure_after_relaxing": {"cell_angstrom": [[5.2528, -3.9598, -0.5652], [5.2528, 3.9598, -0.5652], [-6.058, 0.0, 8.5161]], "symbols": ["Cu", "Ni", "Ni", "Ni", "In", "In", "Cu", "Ni", "Ni", "Ni", "In", "In", "Cu", "Ni", "Ni", "Ni", "In", "In", "Ni", "Ni", "Ni", "Ni", "In", "In"], "fractional_positions": [[0.5, -0.0, -0.0], [0.75207, 0.24793, -0.0], [0.7459, 0.25158, 0.32581], [0.75281, 0.75281, 0.17485], [0.02318, 0.51657, 0.34584], [0.48488, 0.48488, 0.15462], [0.0, -0.0, 0.5], [0.2524, 0.2524, 0.50376], [0.24719, 0.24719, 0.82515], [0.2541, 0.74842, 0.67419], [0.51512, 0.51512, 0.84538], [0.97682, 0.48343, 0.65416], [0.0, 0.5, -0.0], [0.24793, 0.75207, -0.0], [0.25158, 0.7459, 0.32581], [0.25368, 0.25368, 0.17229], [0.51657, 0.02318, 0.34584], [0.98436, 0.98436, 0.15788], [0.5, 0.5, 0.5], [0.7476, 0.7476, 0.49624], [0.74632, 0.74632, 0.82771], [0.74842, 0.2541, 0.67419], [0.01564, 0.01564, 0.84212], [0.48343, 0.97682, 0.65416]]}, "additives_sites": "One ordered arrangement, the lowest that the learned potential PET-MAD found on relaxing candidates. It also gave the starting volume.", "unused_percentage": "Where the design's additive is \"none\", nothing is added, and the percentage beside it has no effect.", "run_times": ["search of arrangements with the learned potential PET-MAD (24 atoms): 79 s on 16 vCPUs (AMD EPYC).", "r²SCAN relaxation of the cell, 2 runs (24 atoms): 171 to 2,571 s each on 16 vCPUs (Intel Xeon).", "r²SCAN bands in the DFT code (24 atoms): 85 s on 16 vCPUs (AMD EPYC)."]}